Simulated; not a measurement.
{"formula": "K3HCl2", "space_group": "Immm", "property": "Bader charges", "method": {"name": "r²SCAN+rVV10, with Bader's analysis of the density", "program": "our DFT code", "known_error": "In our tests on over 100 crystals, our DFT code's and VASP's mean charges of an element differed by 0.01 e in the median, and by about 0.3 e at most, in perchlorates, where our DFT code's match a calculation with all the electrons."}, "notes": ["A Bader charge is not an oxidation state: in a salt it's usually smaller, and in an alloy it also counts how the atoms share the space.", "Our own script averages the atoms' charges, and gives any maximum of the density on a bond between two like atoms of a non-metal or metalloid to those atoms.", "The remaining notes are on the crystal's structure and ground state.", "The gap in r²SCAN+rVV10 is typically 20 to 30% too narrow, by our tests."], "structure": {"cell": {"a": 4.267, "b": 6.137, "c": 12.896}, "sites": [["K", "2a", 0, 0, 0], ["K", "4i", 0, 0, 0.3474], ["H", "2d", 0.5, 0, 0.5], ["Cl", "4j", 0.5, 0, 0.1704]], "relaxed_in": "r²SCAN+rVV10", "starting_structure": "a calculated one from the Alexandria database"}, "values": {"mean_charges_e": {"K": 0.83, "H": -0.79, "Cl": -0.85}, "mean_basin_volumes_Å3": {"K": 22.5, "H": 24.8, "Cl": 38.2}}, "ground_state": {"method": "r²SCAN+rVV10", "program": "our DFT code", "energy_above_hull_meV_per_atom": 16, "magnetic_order": "none"}, "run_times": {"this_property": ["Our DFT code, r²SCAN+rVV10 single point with Bader charges (6 atoms, 240 k-points): 17 s on 4 vCPUs (Intel Xeon)."]}}